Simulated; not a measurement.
{"formula": "Tl2HgSn3Cl8", "space_group": "R3m", "property": "Mössbauer parameters", "of": {"nucleus": "119Sn"}, "method": {"name": "r²SCAN+rVV10", "program": "dft", "known_error": "In our tests its isomer shifts missed 27 measured ones by 0.12 mm/s on average, and its splittings were typically a quarter off, and too large for tin(II)."}, "notes": ["The parameters are for atoms at rest. Velocities are for the γ ray of 23.87 keV. The splitting has the sign of eQVzz, for the excited level's tabulated quadrupole moment Q of −132 mb (Stone, IAEA, INDC(NDS)-0833, 2021).", "The isomer shift is against CaSnO₃ or SnO₂, from the density at the nucleus by a straight line that is fitted to the measured shifts of 27 sites. How well it ranks similar crystals hasn't been tested.", "Spin–orbit coupling is left out, which can move the gradients at and beside Tl, Hg and Sn. In our tests it moved some heavy elements' by next to nothing, and Bi's in Bi₂Se₃ by over half.", "The remaining notes are on the crystal's structure and ground state.", "Without spin–orbit coupling, the gap in r²SCAN+rVV10 of a halide of Tl or Pb is typically about 10% too narrow.", "With spin–orbit coupling a gap in r²SCAN+rVV10 is usually too narrow, so it needn't be nearer the real one than the gap without."], "structure": {"cell": {"a": 7.991, "c": 26.32}, "sites": [["Tl", "3a", 0, 0, 0], ["Tl", "3a", 0, 0, 0.3467], ["Hg", "3a", 0, 0, 0.6366], ["Sn", "9b", 0.1693, 0.8307, 0.8214], ["Cl", "3a", 0, 0, 0.2261], ["Cl", "3a", 0, 0, 0.7644], ["Cl", "9b", 0.1612, 0.8388, 0.0784], ["Cl", "9b", 0.1767, 0.8233, 0.5434]], "relaxed_in": "r²SCAN+rVV10", "starting_structure": "a calculated one from the Alexandria database"}, "values": {"sites": {"Sn": {"isomer_shift_mm_per_s": 4.24, "quadrupole_splitting_mm_per_s": 0.5, "Vzz_1e21_V_per_m2": -5.68, "asymmetry": 0.62, "Vzz_axis": "at 46° to its shortest bond (to Cl)"}}}, "ground_state": {"method": "r²SCAN+rVV10", "program": "dft", "energy_above_hull_meV_per_atom": 154, "magnetic_order": "none"}, "notes_on_the_results": {"notes": ["By Löwdin's projections, Sn's valence shell holds 1.94 s and 1.34 p electrons, of which the p orbital along the axis of Vzz holds 0.49 electrons, and the two across it 0.43 each on average. These counts move charge from anions to cations, so they compare only between sites with like neighbours, and to about 0.03 electron. In our tests an imbalance of under 0.2 electron followed the gradient poorly. In a few test crystals an s electron was worth about +3.6 mm/s of shift, and a p electron −0.4."]}, "run_times": {"this_property": ["r²SCAN+rVV10 single point with electric field gradients (14 atoms, 108 k-points): 65 s on 4 vCPUs (Intel Xeon).", "r²SCAN+rVV10 single point (14 atoms, 108 k-points): 63 s on 4 vCPUs (Intel Xeon).", "Together these used 8.5 vCPU-minutes."]}}